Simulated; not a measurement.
{"formula": "PdCl2", "space_group": "P2_1/c", "property": "large polarons", "method": {"name": "r²SCAN+rVV10, by Fröhlich's model and Feynman's solution of it, from the band masses, the Born charges and the vibrations at Γ, with the response to a field in r²SCAN", "program": "dft", "known_error": "In our tests on six simple semiconductors and halides, the electrons' coupling lay within 20% of the value that follows from measurements in five (listed by Devreese, arXiv:cond-mat/0004497) and was half of it in CuCl (whose measured phonon we took from memory), and holes, edges of d or f bands and compounds of Pb, Bi or Po weren't tested."}, "notes": ["Masses are in electron masses, at the polar phonons' energy from each band edge, and α is the Fröhlich coupling. The model leaves out short-range forces, which can trap a carrier whatever its α.", "Here k is in the reciprocal vectors of the cell that is given."], "caution": "Some of these results are doubtful; see the notes after them.", "values": {"electron_frohlich_coupling": 0.14, "electron_polaron_binding_meV": 5.0, "electron_polaron_mass_m_e": 0.66, "hole_frohlich_coupling": 0.203, "hole_polaron_binding_meV": 7.3, "hole_polaron_mass_m_e": 1.6, "mean_longitudinal_polar_phonon_meV": 36}, "structure": {"cell": {"a": 5.518, "b": 3.83, "c": 6.456, "beta": 107.63}, "sites": [["Pd", "2a", 0, 0, 0], ["Cl", "4e", 0.2575, 0.243, 0.8145]], "relaxed_in": "r²SCAN+rVV10", "starting_structure": "a calculated one from the Materials Project"}, "ground_state": {"method": "r²SCAN+rVV10", "program": "dft", "energy_above_hull_meV_per_atom": 0, "magnetic_order": "none"}, "notes_on_the_results": {"notes": ["ε∞ is 6.00 and ε₀ is 6.32, and 1/ε∞ − 1/ε₀, as a mean over directions, is 0.00832. The longitudinal polar modes that screen most lie between 16 and 43 meV.", "Electrons, at a point near k = (0.36, 0, −0.39): the conductivity mass is 0.65, and α uses ⟨√m⟩² = 0.68. Summed over the polar modes, α is 0.14, and with a mean phonon of 36 meV the length √(ħ/2mω) is 12.5 Å. The polaron is bound by 5.0 meV, and its mass is 0.66.", "Holes, at the zone-boundary point k = (0.5, 0, 0): the conductivity mass is 1.5, and α uses ⟨√m⟩² = 1.6. Summed over the polar modes, α is 0.20, and with a mean phonon of 36 meV the length √(ħ/2mω) is 8.1 Å. The polaron is bound by 7.3 meV, and its mass is 1.6.", "With so narrow a calculated gap, ε∞ and a light band's mass can be far off, and the polarons' values with them.", "The remaining notes are on the crystal's structure and ground state.", "In our tests on compounds of Rh, Ir, Pd, Pt or Au with oxygen or a halogen, so narrow a gap in r²SCAN+rVV10 was typically 45 to 65% narrower than HSE06's, which may itself be too wide."]}, "run_times": {"this_property": ["r²SCAN+rVV10 finite-difference Γ-point phonons with their ground state (6 atoms, 160 k-points): 31 s on 16 vCPUs (AMD EPYC).", "r²SCAN DFPT permittivity and Born charges with their ground state (6 atoms, 160 k-points, further k-points of its own for the field's response): 20 s on 16 vCPUs (AMD EPYC).", "r²SCAN+rVV10 single point with band energies (6 atoms, 160 k-points, bands at 197 k-points): 7 s on 16 vCPUs (AMD EPYC).", "r²SCAN+rVV10 single point with band energies, 2 runs (6 atoms, 160 k-points): 6 s (bands at 1 k-point) and 12 s (bands at 105 k-points) on 4 vCPUs (AMD EPYC).", "Together these used 17 vCPU-minutes."]}}